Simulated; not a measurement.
{"formula": "PrCuS2", "space_group": "P2_1/c", "property": "effective masses", "method": {"name": "r²SCAN without spin–orbit coupling or phonons, as the bare bands' conductivity masses, averaged over each edge's carriers at 300 K", "program": "Our DFT code and BoltzTraP2 26.3.1", "known_error": "We have no test with 4f electrons in the core, and in our tests against HSE06 with spin–orbit coupling, r²SCAN's mean masses were 8% off for the electrons of 12 semiconductors and 13% off for the holes of nine, which were mostly too light."}, "notes": ["A carrier's mass is the harmonic mean over directions.", "The distance to the next band is the least at one k-point, among the states within 0.1 eV of the edge.", "Real 4f levels, which are left out, can lie within the gap, and then take the place of a band edge.", "The remaining notes are on the crystal's structure and ground state.", "Pr is calculated as trivalent, with its 4f electrons held in the core, so their moment and levels are left out. Its PAW file is pslibrary's, regenerated with an added f projector that was set by agreement with VASP.", "r²SCAN puts Cu's and Ag's filled d levels too high, so such a compound's gap is typically 0.6 to 1.1 eV too narrow, and can close."], "values": {"electron_mass_mₑ": 0.49, "electron_masses_by_direction_mₑ": {"along b": 0.37, "at 19° from [101]": 0.39, "at 21° from a": 1.2}, "electron_density_of_states_mass_mₑ": 0.52, "effective_density_of_conduction_states_at_300_K_per_cm3": 9.5e+18, "conduction_bottom_at": "Γ", "distance_to_the_next_conduction_band_eV": 0.82, "hole_mass_mₑ": 0.71, "hole_masses_by_direction_mₑ": {"at 8° from [101]": 0.36, "at 11° from [10−1]": 1.2, "along b": 1.7}, "hole_density_of_states_mass_mₑ": 0.92, "effective_density_of_valence_states_at_300_K_per_cm3": 2.2e+19, "valence_top_at": "Γ", "distance_to_the_next_valence_band_eV": 0.0}, "structure": {"cell": {"a": 6.564, "b": 7.242, "c": 6.899, "beta": 97.8}, "sites": [["Pr", "4e", 0.1906, 0.052, 0.3013], ["Cu", "4e", 0.4243, 0.66, 0.4468], ["S", "4e", 0.0886, 0.7253, 0.4983], ["S", "4e", 0.4136, 0.1157, 0.725]], "relaxed_in": "r²SCAN", "starting_structure": "a measured one from the Crystallography Open Database"}, "ground_state": {"method": "r²SCAN", "program": "our DFT code", "energy_above_hull_meV_per_atom": 0, "magnetic_order_without_4f_moments": "none"}, "run_times": {"this_property": ["Our DFT code, r²SCAN single point with band energies, 6 runs (16 atoms, 36 k-points): from 9 s (bands at 53 k-points) to 26 s (bands at 260 k-points) on 16 vCPUs (AMD EPYC), summing to 1.9 min.", "BoltzTraP2, band interpolation and Boltzmann transport (16 atoms, 6 bands, 699 irreducible k-points): 32 s on 4 vCPUs (AMD EPYC).", "Together these used 32 vCPU-minutes."]}}